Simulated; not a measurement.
{"step": "Rh(acac)(cod)* → Rh(CH3C(O)CHC(CH2)O)(cod)* + H*", "covered_by": "Al*, 18 in the cell, or 11.4 a nm²", "abbreviations": {"acac": "acetylacetonate, C5H7O2", "cod": "1,5-cyclooctadiene, C8H12"}, "face": "Rh(111)", "about": "Part of a network of reactions for the thermal atomic layer deposition of Rh on itself. The slab was cut from the crystal at rev-vdW-DF2's lattice (a = 3.811 Å), and is 6.6 Å thick, with its lowest 50% of atoms held. In rev-vdW-DF2's tests of this slab with Cl, CO and an adatom, a finer k-mesh than the energies' moved an energy of adsorption by up to 0.01 eV (0.6%), a wider cell (where the site was the same) by 0.04 eV (2.1%), and more held layers by 0.06 eV (3.0%), where the percentages are of those energies' mean size. The clean slab has no moment in rev-vdW-DF2, but r²SCAN+rVV10 has a magnetic state that is 3 meV an atom lower, which isn't used.", "method": "Plane-wave PAW DFT in our DFT code. rev-vdW-DF2 made the structures and vibrations, from starts that learned potentials proposed, and r²SCAN+rVV10, optB88-vdW and RPBE are single points on those structures. optB88-vdW is close kin to rev-vdW-DF2, so their agreement shows little. RPBE has no dispersion, so it binds large fragments too weakly, to the slab and to each other. A star marks what is adsorbed. Energies are electronic, with no zero-point energy unless they say so. PET-MAD ran with D3 dispersion. The slab is Rh100, with its lowest 50 atoms held, in a cell of 1.57 nm² by 27.5 Å, with a dipole correction. Its k-mesh is 2×2 shifted for structures and 3×3 for energies, which are extrapolated from a Gaussian smearing of 0.2 eV. Each energy had a search for lower electronic states. rev-vdW-DF2's also tested for a magnet, and the other methods have spin only where it found one. In a bond or a structure the slab's atoms are marked (s) and the layer's (l), and z is from the slab's highest atom under the layer alone. Atoms count as bonded within 1.22 times the sum of their covalent radii plus 0.1 Å, and hollows of different stacking aren't told apart. Wavenumbers are with the slab held still, so by the reduced mass the stretch of a bond to one of its atoms is too low, by up to about half where that atom is much the lighter. The layer is held still too, so the stretch of a heavy atom's bond to one of its light atoms can be several times too low. The layer serves as the surface. Its atoms stay near their places in the lowest arrangement found in which all touch the slab, and none of the slab's moves by over about 1.8 Å. Each energy is taken against that layer alone. Whatever the equation names is added to the whole layer. Whether such a layer would form, or last at a process's temperature, isn't tested here. Each reactant and product is at its lowest found, in a cell of its own with the whole layer.", "the_layer_alone_in_rev-vdW-DF2": {"copies_by_their_bonds": {"Al to 3 Rh": 18}, "contacts_of_bonding_length_between_copies": {"Al–Al": 33}}, "search": "The learned potential PET-MAD began 18 scans and 40 guesses with the bonds half made, and refined the lowest. DFT tried 1 of its lowest paths, and a lower one may exist. Moves between sites are taken to be faster than the step.", "known_errors": ["Against 15 barriers of small molecules on Ru, Rh, Ir and NiAl, derived from measurements (three are those of functionals that match molecular beams, one of them RPBE), the mean absolute error was 0.41 eV (46% of the mean size) in rev-vdW-DF2, 0.50 (55%) in r²SCAN+rVV10, 0.35 (39%) in optB88-vdW and 0.16 (18%) in RPBE. On average rev-vdW-DF2 put the 7 from the gas 0.56 eV (77%) too low, the 5 splittings on the surface 0.29 eV (31%) too low and the 3 recombinations 0.28 eV (22%) too high. In rev-vdW-DF2, 29 differences between them of over 0.2 eV (0.87 on average) were 58% off, and 86% had the right sign. So rev-vdW-DF2 missed our pass mark (0.2 eV and 25%, with differences under 50% off and 85% right in sign). RPBE met it. Trends between faces are barely tested. No measured case had a halogen, a precursor or a large ligand, or was on Mo or a silicide.", "In all 26 whole reactions that were checked against tabulated enthalpies (of metal halides, carbonyls and RuO₄), all four methods put the way from the gaseous precursor to the film too far uphill, by a mean 1.6 to 1.9 eV a molecule (47% to 57% of the mean size). Their spread doesn't show this error, and how it's shared among the steps is unknown.", "That check is of clean faces. Among spectators only two values were checked, water's binding among O on Ru and CO's barrier to burning among O on Rh (with 0.44 of a layer, against the measured 0.5), and the mean absolute error was 0.18 eV (20% of the mean size) in rev-vdW-DF2, 0.33 (37%) in r²SCAN+rVV10, 0.18 (21%) in optB88-vdW and 0.27 (30%) in RPBE. These are too few for a pass.", "A lower arrangement may exist. A fragment that is no step's reactant has seldom had such a start.", "Of 161 random states and tops on covered faces, a search twice as long from another seed found one lower by over 0.1 eV for 29 (18%), by 1.12 eV at most, and only a higher one for 25. It found one for 1 of the 2 that had none.", "In 14 random cases with no spin in the narrower cells, VASP's r²SCAN+rVV10 gave the saddles' heights over their two ends within 0.008 eV of this program's on average (1.0% of their mean size), and 0.04 eV at worst."], "outcome": "The top is a saddle that was converged on DFT's forces, with a negative curvature along its mode. DFT relaxations from its two sides gave the structures before and after it. Those could stop at 0.05 eV/Å, so either may be a shelf and no true minimum.", "top_above_the_reactants_eV": {"covered": {"rev-vdW-DF2": 1.53, "r²SCAN+rVV10": 1.33, "optB88-vdW": 1.65, "RPBE": 1.47, "range": "0.32 eV, 21% of their mean size (0.32 eV without RPBE)"}, "clean": {"rev-vdW-DF2": 0.44, "r²SCAN+rVV10": 0.38, "optB88-vdW": 0.55, "RPBE": 0.55}}, "top_above_the_free_molecule_eV": {"covered": {"rev-vdW-DF2": -2.62, "r²SCAN+rVV10": -3.21, "optB88-vdW": -2.77, "RPBE": -0.35, "range": "2.86 eV, 128% of their mean size (0.59 eV without RPBE)", "signs": "agree"}, "clean": {"rev-vdW-DF2": -2.24, "r²SCAN+rVV10": -2.99, "optB88-vdW": -2.2, "RPBE": 1.06}}, "rise_of_the_top_from_the_clean_face_eV": {"rev-vdW-DF2": -0.38, "r²SCAN+rVV10": -0.21, "optB88-vdW": -0.58, "RPBE": -1.41, "range": "1.20 eV, 186% of their mean size (0.37 eV without RPBE)", "signs": "agree"}, "rates": {"about": "By transition-state theory, at kT/h over the highest in free energy of the top and the two sides, with no tunnelling, diffusion or count of equivalent paths. Where two fragments meet, a constant is per site, and is to be multiplied by both coverages. The adsorbate's atoms vibrate harmonically on a rigid slab, with imaginary modes and those under 50 cm⁻¹ raised to that, which understates the entropy of what is loosely bound. They leave out the layer's own vibrations and the entropy of its arrangements. The products apart have no energy here, so no rise to them is counted.", "°C": [200, 300, 400], "forward": {"rev-vdW-DF2_zero_point_change_to_the_top_eV": -0.21, "rev-vdW-DF2_prefactor_over_the_top_at_300_°C_per_s": "3.5e+12", "log10_rate_constant_per_s": {"rev-vdW-DF2": [-1.6, 0.9, 2.7], "r²SCAN+rVV10": [0.5, 2.6, 4.1], "optB88-vdW": [-2.9, -0.2, 1.8], "RPBE": [-0.9, 1.5, 3.2], "range": [3.4, 2.8, 2.3], "range_without_RPBE": [3.4, 2.8, 2.3]}}, "from_the_gas": {"about": "Of an ideal gas that is trapped at every collision, and then either leaves or takes this step, on 15 sites a nm².", "collisions_per_site_and_s_at_10_Pa": [4600.0, 4200.0, 3800.0], "log10_chance_per_collision": {"rev-vdW-DF2": [0.0, 0.0, 0.0], "r²SCAN+rVV10": [0.0, 0.0, 0.0], "optB88-vdW": [0.0, 0.0, 0.0], "RPBE": [-0.8, -1.7, -2.3], "range": [0.8, 1.7, 2.3], "range_without_RPBE": [0.0, 0.0, 0.0]}}}, "in_rev-vdW-DF2": {"apart": {"Rh(acac)(cod)*": "Rh to 4 Al; O to 1 Al; C to 1 Al; O to 2 Al"}, "along_the_path": {"before": {"eV_against_the_top_on_the_structures_mesh": -1.27, "parting_C2–H5_Å": 1.1, "bonded": "Rh to 3 Al; C to 1 Al; O to 1 Al; O to 2 Al"}, "top": {"eV_against_the_top_on_the_structures_mesh": 0.0, "parting_C2–H5_Å": 1.6, "bonded": "Rh to 3 Al; C to 1 Al (×2); H to 1 Al; O to 1 Al; O to 2 Al"}, "after": {"eV_against_the_top_on_the_structures_mesh": -1.34, "parting_C2–H5_Å": 3.2, "bonded": "Rh to 3 Al; C to 1 Al (×2); H to 1 Al; O to 1 Al; O to 2 Al"}}, "at_the_top": {"bonds_to_the_slab_Å": {"Rh1–Al(l)": [2.48, 2.49, 2.82], "C2–Al(l)": [2.23], "H5–Al(l)": [1.79], "C6–Al(l)": [2.08], "O7–Al(l)": [1.79], "O15–Al(l)": [1.85, 1.95]}, "own_bonds_Å": {"C2–C6": 1.53, "Rh1–O7": 2.28, "C6–O7": 1.49, "C6–C8": 1.5, "C8–C10": 1.35, "C10–C11": 1.49, "C10–O15": 1.39, "Rh1–C16": 2.14, "Rh1–C18": 2.15, "C16–C18": 1.42, "C18–C20": 1.51, "C20–C23": 1.54, "Rh1–C26": 2.32, "C23–C26": 1.51, "Rh1–C28": 2.33, "C26–C28": 1.38, "C28–C30": 1.51, "C16–C33": 1.53, "C30–C33": 1.54}, "bader_charge_e": -3.97, "bader_charges_e": {"Rh1": -0.67, "C2": -0.4, "C6": -0.13, "O7": -1.25, "C8": -0.02, "C10": 0.43, "C11": 0.03, "O15": -1.49, "C16": -0.1, "C18": -0.08, "C20": 0.05, "C23": 0.05, "C26": -0.09, "C28": -0.08, "C30": 0.04, "C33": 0.04}, "work_function_eV": {"the_layer_alone": 4.57, "with_it": 3.63}, "wavenumbers_cm-1": "1346i 46 49 58 77 90 96 119 126 150 163 170 180 192 203 215 218 227 278 300 313 334 345 382 395 407 451 466 473 513 539 551 576 607 643 652 678 734 754 770 780 791 796 815 843 847 866 913 925 934 955 965 974 981 995 998 1019 1048 1051 1075 1097 1142 1153 1159 1168 1200 1213 1223 1250 1283 1290 1315 1319 1320 1339 1361 1363 1400 1408 1414 1417 1423 1431 1443 1459 1523 1608 2871 2882 2890 2899 2919 2922 2930 2951 2954 2959 2964 2965 2992 2994 3021 3025 3033 3064", "structure_Å": "Rh1 0.00 0.00 3.86; C2 2.04 -4.05 3.89; H3 1.33 -4.35 4.67; H4 3.05 -4.39 4.20; H5 1.22 -5.17 3.10; C6 1.98 -2.55 3.61; O7 0.54 -2.19 3.54; C8 2.67 -1.79 4.70; H9 2.37 -1.92 5.75; C10 3.74 -1.01 4.42; C11 4.58 -0.24 5.37; H12 5.64 -0.55 5.29; H13 4.54 0.84 5.13; H14 4.25 -0.39 6.41; O15 4.11 -0.90 3.09; C16 -0.64 1.93 4.53; H17 -0.69 2.67 3.72; C18 0.67 1.69 5.02; H19 1.48 2.23 4.54; C20 1.00 1.20 6.41; H21 1.10 2.07 7.09; H22 2.00 0.73 6.37; C23 -0.01 0.19 7.00; H24 0.49 -0.37 7.81; H25 -0.84 0.73 7.48; C26 -0.54 -0.79 5.98; H27 -0.06 -1.77 5.94; C28 -1.73 -0.64 5.29; H29 -2.15 -1.52 4.80; C30 -2.64 0.56 5.42; H31 -3.37 0.51 4.60; H32 -3.23 0.48 6.36; C33 -1.92 1.92 5.37; H34 -1.68 2.27 6.39; H35 -2.61 2.66 4.95; Al(l) 1.34 0.76 1.91; Al(l) -0.08 -1.99 1.87; Al(l) -1.43 0.55 1.91; Al(l) 2.39 -4.78 1.81; Al(l) 2.92 -1.88 1.89; Al(l) 5.19 -0.06 1.84"}}, "notes": ["Rh(acac)(cod)* is bound differently on the clean face (Rh to 2 Rh; C to 1 Rh (×3); O to 1 Rh (×2)), so the two faces' values are of unlike states.", "The two faces' tops are bound in unlike ways, so their difference includes a change of path."], "doubts": ["Some of these results are doubtful; see the notes after them."], "notes_on_the_results": {"doubts": ["Rh(acac)(cod)* is 0.21 eV higher in rev-vdW-DF2 in the lowest pose found with no bond past the usual limit.", "The top moves an atom of the slab or the layer by 1.21 Å, so it doesn't simply lie on the face as that was cut."]}, "run_times": ["a search for a fragment's layers with the learned potential PET-MAD (131 atoms): 1,475 s on 16 vCPUs (Intel Xeon).", "anneals by molecular dynamics, and relaxations with a learned potential, and not DFT (118 atoms): 59 s on one shared H100.", "relaxations with a learned potential, and not DFT (118 atoms): 1 s on one shared H100.", "rev-vdW-DF2 relaxation of a slab in our DFT code, 5 runs (118 atoms): 87 to 167 s each on 16 vCPUs (AMD EPYC, Intel Xeon).", "rev-vdW-DF2 single point on a slab in our DFT code, with a search for lower electronic states, 3 runs (118 atoms): 148 to 2,865 s each on 16 vCPUs (Intel Xeon).", "a search for a fragment's poses with the learned potential PET-MAD (153 atoms): 6,097 s on 16 vCPUs (Intel Xeon).", "a search for a step's saddles with the learned potential PET-MAD (153 atoms): 3,133 s on 16 vCPUs (Intel Xeon).", "rev-vdW-DF2 search for a saddle and its ends in our DFT code, with the learned potential PET-MAD choosing the steps (153 atoms): 1,799 s on 16 vCPUs (AMD EPYC).", "r²SCAN+rVV10 single point on a slab in our DFT code, with a search for lower electronic states, 2 runs (118 to 153 atoms): 587 to 591 s each on 16 vCPUs (Intel Xeon).", "optB88-vdW single point on a slab in our DFT code, with a search for lower electronic states, 2 runs (118 to 153 atoms): 115 to 167 s each on 16 vCPUs (AMD EPYC).", "RPBE single point on a slab in our DFT code, with a search for lower electronic states, 2 runs (118 to 153 atoms): 132 to 834 s each on 16 vCPUs (Intel Xeon).", "a run of our DFT code that needed more memory (153 atoms): 449 s on 16 vCPUs (Intel Xeon).", "rev-vdW-DF2 single point on a slab in our DFT code, with a search for lower electronic states (153 atoms): 575 s on 32 vCPUs (AMD EPYC).", "rev-vdW-DF2 force constants of an adsorbate by finite differences in our DFT code, 6 runs (153 atoms): 1,430 to 3,093 s each on 16 vCPUs (AMD EPYC, Intel Xeon)."]}